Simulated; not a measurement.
{"material": "amorphous Ta₀.₇Mg₀.₃O₂.₀₅ on monolayer WSe₂", "family": "amorphous insulators on monolayer channels", "design": {"channel": "WSe2", "host": "Ta", "guest": "Mg", "share": 0.3, "nitrogen": 0}, "what": "one periodic stack of amorphous Ta₀.₇Mg₀.₃O₂.₀₅ and monolayer WSe₂, with two interfaces", "formula": "Mg12Ta28W12H8O86Se24", "method": "A stack is periodic, with one perfect trigonal prismatic sheet of 12 formula units between the two faces of a film of the insulator. The film was melted and quenched alone by the learned potential PET-MAD, with every mass set to 25 u, and four hydrogens on each face, which extra anions balance (two H₂O in an oxide). Restraints kept it within 21 Å, the anions apart, and each hydrogen on an anion near its face. That potential, with D3's dispersion, laid the sheet on the film and set the stack's height. Then r²SCAN+rVV10 relaxed its atoms for up to about eight steps at Γ, and r²SCAN at one other k-point lined up the sheet and the film's middle by the potentials at their atoms. The insulator's edges are medians over 6 cells of the glass alone, which PET-MAD quenched and r²SCAN relaxed. They are from PBE0 with 1/ε∞ of exact exchange, in one snapshot of PET-MAD's zero-point and 300 K vibrations. The sheet is cut from the 2H crystal, as r²SCAN+rVV10 relaxes that. Its edges are the free sheet's in HSE06, each moved as spin–orbit coupling moves r²SCAN's. The code is our DFT code, but for the crystal, the spin–orbit shifts and the glass's ε∞, which are VASP's.", "check_against_measurements": {"summary": "This method failed its check, against 20 barriers for holes by photoemission on MoS₂ and WS₂ of one or more layers. A change of insulator was 1.31 eV off (root mean square), where 0.5 was allowed and predicting no change gives 1.28. The values were 1.0 eV off, and the worst, one each of TiO₂ and ZnO, 2.5 eV. Three changes of channel on silica were 0.95 eV off, against 0.57. Six conduction edges by internal photoemission were from 0.4 eV too low to 1.4 eV too high. These figures are from before hydrogen was tethered to the anions in the melt. The channel's gap, which the barrier for electrons subtracts, is unchecked, as are the density, the permittivity and the bonds.", "properties": {}}, "caveats": ["The barriers rest on the dipoles of the film's faces, which the potential and the assumed amount of hydrogen set, and the standard errors leave that out. The potential feels no long-range field, and nothing keeps a film unpolarised. So a stack's barriers are for the film's middle, between faces whose own can differ by 2 eV. An insulator that is grown on a sheet may meet it quite differently, and its screening of the sheet's gap isn't included.", "A stack has a gap if r²SCAN gives it over 0.3 eV at its one k-point. The others are averaged in, and the mean is unsound if they are the majority.", "By our own rule, a cell is partly crystallised if its cations' strongest Bragg peak is over half a perfect crystal's. Glassy ones have 0.15 to 0.4 of it, and some lie between.", "The hybrid's gaps of these glasses can miss those of real films by about 2 eV either way. Silica's is 9.9 eV against a measured 8.9 (Afanas'ev and Stesmans, 2000).", "The quick quench leaves defects in some films, such as molecules of water, or silicon with under four anions."], "this_stack": {"electron_barrier_ev": 1.029, "hole_barrier_ev": 3.173, "r2scan_gap_at_one_k_point_ev": 2.276}, "mean_of_all_stacks": {"electron_barrier_ev": 0.788, "hole_barrier_ev": 3.415, "percent_with_a_gap": 100.0}, "partly_crystallised": false, "strongest_bragg_peak_of_the_cations": 0.243, "closest_pair_across_without_hydrogen": {"atoms": "Se–O", "angstrom": 3.09}, "hydrogens_on_no_anion": 0, "oxygens_with_two_or_more_hydrogens": 0, "quench_ps": 14.1, "structure_from_learned_potential": {"lattice_angstrom": [[11.424, 0.0, 0.0], [-5.712, 9.894, 0.0], [0.0, 0.0, 25.603]], "sites_fractional": [["W", 0.1595, 0.6812, 0.0716], ["Se", 0.8261, 0.3477, 0.0059], ["Se", 0.827, 0.3483, 0.1356], ["W", 0.3264, 0.0142, 0.0723], ["Se", 0.9939, 0.6816, 0.0062], ["Se", 0.9924, 0.6802, 0.1367], ["W", 0.1595, 0.1804, 0.0713], ["Se", 0.8273, 0.8478, 0.0061], ["Se", 0.8261, 0.8478, 0.1362], ["W", 0.3259, 0.5135, 0.0712], ["Se", 0.9935, 0.1806, 0.0059], ["Se", 0.9927, 0.1812, 0.1357], ["W", 0.4938, 0.8499, 0.0721], ["Se", 0.1608, 0.5154, 0.0059], ["Se", 0.1592, 0.5134, 0.1358], ["W", 0.493, 0.3473, 0.0713], ["Se", 0.16, 0.013, 0.0073], ["Se", 0.1589, 0.0142, 0.1367], ["W", 0.6613, 0.6816, 0.0711], ["Se", 0.3259, 0.3466, 0.0067], ["Se", 0.3262, 0.3474, 0.1362], ["W", 0.8262, 0.0142, 0.071], ["Se", 0.4939, 0.6837, 0.0076], ["Se", 0.4933, 0.6806, 0.1356], ["W", 0.6603, 0.181, 0.0712], ["Se", 0.3269, 0.8493, 0.0077], ["Se", 0.3261, 0.8474, 0.1371], ["W", 0.8268, 0.5148, 0.0709], ["Se", 0.4921, 0.1794, 0.0068], ["Se", 0.4943, 0.1818, 0.1363], ["W", 0.9924, 0.8466, 0.0717], ["Se", 0.6585, 0.5137, 0.0057], ["Se", 0.6602, 0.5144, 0.1359], ["W", 0.9929, 0.3476, 0.0706], ["Se", 0.6592, 0.0141, 0.0062], ["Se", 0.6612, 0.0158, 0.1364], ["Mg", 0.5481, 0.9599, 0.4583], ["O", 0.595, 0.7069, 0.5973], ["O", 0.1418, 0.4977, 0.8482], ["Ta", 0.7723, 0.1031, 0.827], ["Mg", 0.398, 0.6022, 0.5978], ["O", 0.3208, 0.987, 0.8911], ["O", 0.4376, 0.2772, 0.8884], ["O", 0.7303, 0.19, 0.6953], ["O", 0.9253, 0.5056, 0.4496], ["O", 0.4177, 0.5408, 0.9005], ["O", 0.9548, 0.7666, 0.4312], ["O", 0.9068, 0.2924, 0.784], ["Ta", 0.9134, 0.5325, 0.639], ["O", 0.2358, 0.59, 0.4244], ["O", 0.4299, 0.1994, 0.6766], ["O", 0.3574, 0.5165, 0.5285], ["O", 0.181, 0.1725, 0.9036], ["O", 0.836, 0.6683, 0.6531], ["Ta", 0.9489, 0.9613, 0.801], ["O", 0.6654, 0.4894, 0.4165], ["O", 0.8295, 0.8156, 0.368], ["Mg", 0.4292, 0.6998, 0.4009], ["O", 0.9719, 0.7799, 0.7546], ["O", 0.6588, 0.1784, 0.7988], ["O", 0.5825, 0.3789, 0.5377], ["O", 0.2901, 0.1576, 0.5063], ["Ta", 0.5058, 0.5288, 0.3201], ["O", 0.711, 0.0707, 0.4179], ["O", 0.5425, 0.1571, 0.5907], ["O", 0.9246, 0.475, 0.7095], ["Mg", 0.8005, 0.6187, 0.7883], ["Mg", 0.6099, 0.784, 0.7856], ["Ta", 0.3259, 0.6218, 0.865], ["O", 0.9871, 0.9383, 0.6046], ["O", 0.4572, 0.7549, 0.4729], ["Ta", 0.6925, 0.9951, 0.6961], ["O", 0.1964, 0.761, 0.4877], ["O", 0.0777, 0.8839, 0.5256], ["O", 0.8036, 0.3499, 0.5319], ["O", 0.0954, 0.717, 0.6608], ["O", 0.7755, 0.8903, 0.6698], ["O", 0.3307, 0.4086, 0.3301], ["O", 0.882, 0.4937, 0.8047], ["O", 0.0658, 0.8277, 0.3252], ["Ta", 0.2753, 0.3245, 0.5172], ["O", 0.1511, 0.9583, 0.6735], ["Ta", 0.2714, 0.0977, 0.8625], ["O", 0.5577, 0.6395, 0.3788], ["O", 0.2899, 0.9551, 0.7477], ["Ta", 0.0508, 0.5053, 0.402], ["O", 0.4174, 0.6704, 0.8063], ["Ta", 0.7182, 0.42, 0.4883], ["O", 0.2603, 0.4746, 0.6402], ["O", 0.19, 0.9729, 0.4233], ["O", 0.3327, 0.7712, 0.8944], ["Mg", 0.7367, 0.227, 0.6155], ["O", 0.6092, 0.964, 0.5329], ["O", 0.6665, 0.4214, 0.749], ["O", 0.1362, 0.0849, 0.3343], ["O", 0.8204, 0.0857, 0.3341], ["O", 0.8031, 0.1944, 0.8928], ["Mg", 0.9805, 0.0994, 0.5864], ["Ta", 0.2769, 0.6587, 0.503], ["O", 0.3057, 0.3083, 0.7155], ["O", 0.115, 0.4974, 0.5217], ["O", 0.7071, 0.5417, 0.8654], ["O", 0.5288, 0.6408, 0.2613], ["Ta", 0.7557, 0.3221, 0.7521], ["Mg", 0.9819, 0.986, 0.6791], ["O", 0.6148, 0.6528, 0.7252], ["Ta", 0.6338, 0.029, 0.3413], ["O", 0.7895, 0.6095, 0.4959], ["Ta", 0.9579, 0.3238, 0.5377], ["O", 0.988, 0.6636, 0.5766], ["Ta", 0.0915, 0.8507, 0.6015], ["O", 0.5797, 0.9712, 0.6342], ["O", 0.9286, 0.2455, 0.4705], ["O", 0.9697, 0.4214, 0.6092], ["O", 0.0903, 0.962, 0.8396], ["O", 0.3659, 0.7518, 0.5686], ["O", 0.0825, 0.0617, 0.7453], ["O", 0.1006, 0.2553, 0.5441], ["O", 0.4944, 0.8861, 0.3789], ["O", 0.1377, 0.4305, 0.7389], ["O", 0.0408, 0.1782, 0.6574], ["O", 0.6442, 0.9322, 0.8389], ["Mg", 0.5093, 0.443, 0.7287], ["O", 0.0054, 0.3318, 0.3744], ["Ta", 0.0403, 0.4827, 0.7864], ["O", 0.2521, 0.3297, 0.4473], ["Ta", 0.0254, 0.913, 0.3784], ["Ta", 0.1747, 0.3415, 0.6866], ["Ta", 0.6833, 0.6844, 0.657], ["O", 0.7896, 0.7926, 0.8077], ["O", 0.9986, 0.0666, 0.4119], ["O", 0.1513, 0.6733, 0.7687], ["Mg", 0.6031, 0.7871, 0.5269], ["O", 0.2789, 0.9359, 0.5827], ["Ta", 0.516, 0.3162, 0.611], ["O", 0.3366, 0.1665, 0.7929], ["Ta", 0.2802, 0.1127, 0.723], ["Mg", 0.9919, 0.6887, 0.4959], ["O", 0.4247, 0.0004, 0.4978], ["Ta", 0.7582, 0.6929, 0.4271], ["Ta", 0.5096, 0.4537, 0.8704], ["O", 0.7281, 0.3984, 0.6295], ["O", 0.6375, 0.2678, 0.4405], ["O", 0.7139, 0.7881, 0.4705], ["O", 0.8558, 0.1676, 0.5802], ["Ta", 0.5822, 0.3107, 0.376], ["O", 0.5999, 0.4342, 0.3167], ["Ta", 0.2493, 0.9832, 0.4916], ["O", 0.4728, 0.4558, 0.8041], ["O", 0.4065, 0.2333, 0.3844], ["O", 0.5814, 0.9466, 0.2747], ["O", 0.8201, 0.0294, 0.757], ["Mg", 0.2415, 0.2483, 0.3797], ["O", 0.3567, 0.301, 0.588], ["O", 0.0502, 0.5989, 0.3477], ["O", 0.6118, 0.1823, 0.337], ["Ta", 0.4763, 0.9673, 0.574], ["O", 0.5538, 0.8786, 0.7331], ["O", 0.558, 0.4818, 0.6497], ["O", 0.9341, 0.0802, 0.8468], ["Ta", 0.1299, 0.7977, 0.7286], ["Ta", 0.9007, 0.1546, 0.4036], ["H", 0.0601, 0.7377, 0.3288], ["H", 0.5708, 0.8629, 0.2614], ["H", 0.4966, 0.6243, 0.2255], ["H", 0.182, 0.0706, 0.3056], ["H", 0.3348, 0.8627, 0.8917], ["H", 0.7571, 0.5009, 0.8793], ["H", 0.8697, 0.199, 0.917], ["H", 0.0871, 0.1389, 0.8942]]}, "structure_after_r2scan": {"lattice_angstrom": [[11.424, 0.0, 0.0], [-5.712, 9.894, 0.0], [0.0, 0.0, 25.603]], "sites_fractional": [["W", 0.1475, 0.6877, 0.0759], ["Se", 0.8131, 0.3539, 0.01], ["Se", 0.8144, 0.3547, 0.1406], ["W", 0.3133, 0.0208, 0.0767], ["Se", 0.9811, 0.6881, 0.0104], ["Se", 0.9799, 0.6865, 0.1409], ["W", 0.1471, 0.1869, 0.0758], ["Se", 0.8143, 0.8542, 0.0102], ["Se", 0.8131, 0.8541, 0.141], ["W", 0.3131, 0.5198, 0.0755], ["Se", 0.9806, 0.1868, 0.0102], ["Se", 0.9798, 0.1876, 0.1405], ["W", 0.4803, 0.8562, 0.0763], ["Se", 0.1481, 0.5217, 0.01], ["Se", 0.1466, 0.52, 0.1407], ["W", 0.4799, 0.3537, 0.0758], ["Se", 0.1472, 0.0197, 0.0111], ["Se", 0.146, 0.0206, 0.1416], ["W", 0.6478, 0.6877, 0.0754], ["Se", 0.3132, 0.353, 0.0105], ["Se", 0.3136, 0.3538, 0.1411], ["W", 0.8128, 0.0203, 0.0755], ["Se", 0.4805, 0.6897, 0.0112], ["Se", 0.4801, 0.6873, 0.1401], ["W", 0.6473, 0.1875, 0.0757], ["Se", 0.3138, 0.8561, 0.0114], ["Se", 0.313, 0.8539, 0.1419], ["W", 0.8136, 0.5206, 0.0752], ["Se", 0.4793, 0.1861, 0.0108], ["Se", 0.4814, 0.1882, 0.1414], ["W", 0.9801, 0.8538, 0.076], ["Se", 0.6456, 0.5199, 0.0099], ["Se", 0.6473, 0.5208, 0.1406], ["W", 0.9804, 0.3544, 0.0751], ["Se", 0.646, 0.0205, 0.0101], ["Se", 0.6481, 0.0221, 0.1412], ["Mg", 0.5531, 0.9586, 0.4562], ["O", 0.596, 0.705, 0.5965], ["O", 0.1484, 0.5047, 0.8495], ["Ta", 0.774, 0.1052, 0.8255], ["Mg", 0.398, 0.6009, 0.5979], ["O", 0.3224, 0.9878, 0.8926], ["O", 0.4434, 0.2782, 0.8871], ["O", 0.7353, 0.1915, 0.6922], ["O", 0.9258, 0.5015, 0.4505], ["O", 0.4257, 0.5415, 0.9014], ["O", 0.9545, 0.761, 0.4283], ["O", 0.9089, 0.2943, 0.7824], ["Ta", 0.9152, 0.5317, 0.6367], ["O", 0.2406, 0.5873, 0.4239], ["O", 0.4348, 0.1981, 0.6754], ["O", 0.3607, 0.5156, 0.5285], ["O", 0.1864, 0.1752, 0.904], ["O", 0.8379, 0.6661, 0.6525], ["Ta", 0.9549, 0.9654, 0.8006], ["O", 0.6694, 0.4832, 0.4141], ["O", 0.8327, 0.8183, 0.3674], ["Mg", 0.4343, 0.6958, 0.4004], ["O", 0.9809, 0.778, 0.7534], ["O", 0.6611, 0.1781, 0.7952], ["O", 0.5831, 0.3753, 0.5356], ["O", 0.2916, 0.1541, 0.5049], ["Ta", 0.5071, 0.5217, 0.3198], ["O", 0.719, 0.0613, 0.4152], ["O", 0.5446, 0.1547, 0.5892], ["O", 0.9288, 0.4741, 0.7063], ["Mg", 0.8089, 0.6202, 0.788], ["Mg", 0.6126, 0.7852, 0.7839], ["Ta", 0.3339, 0.6248, 0.8677], ["O", 0.9897, 0.937, 0.603], ["O", 0.4606, 0.7526, 0.4724], ["Ta", 0.6968, 0.9956, 0.6942], ["O", 0.1977, 0.7582, 0.4862], ["O", 0.078, 0.8817, 0.5233], ["O", 0.7998, 0.3396, 0.5298], ["O", 0.0987, 0.7169, 0.6572], ["O", 0.7788, 0.8884, 0.669], ["O", 0.3334, 0.4031, 0.3314], ["O", 0.8912, 0.4974, 0.8029], ["O", 0.069, 0.8235, 0.3235], ["Ta", 0.2803, 0.324, 0.5161], ["O", 0.1559, 0.9581, 0.6719], ["Ta", 0.2765, 0.0994, 0.8632], ["O", 0.5629, 0.6335, 0.3789], ["O", 0.2943, 0.9523, 0.7458], ["Ta", 0.0538, 0.5027, 0.4031], ["O", 0.4225, 0.6738, 0.8084], ["Ta", 0.7192, 0.4154, 0.4856], ["O", 0.2612, 0.4729, 0.6408], ["O", 0.1908, 0.9679, 0.4221], ["O", 0.3443, 0.7736, 0.8995], ["Mg", 0.7407, 0.2277, 0.6124], ["O", 0.6132, 0.9629, 0.5309], ["O", 0.6748, 0.4254, 0.7478], ["O", 0.1428, 0.078, 0.3304], ["O", 0.8293, 0.0913, 0.331], ["O", 0.8026, 0.1962, 0.8909], ["Mg", 0.9867, 0.1006, 0.5852], ["Ta", 0.2798, 0.6572, 0.5017], ["O", 0.3096, 0.3057, 0.7142], ["O", 0.1178, 0.4952, 0.5194], ["O", 0.7139, 0.5452, 0.8643], ["O", 0.5276, 0.6359, 0.2624], ["Ta", 0.7623, 0.3235, 0.7495], ["Mg", 0.9852, 0.9832, 0.6778], ["O", 0.6123, 0.651, 0.7232], ["Ta", 0.6391, 0.022, 0.3398], ["O", 0.7878, 0.6054, 0.4935], ["Ta", 0.959, 0.3218, 0.535], ["O", 0.9872, 0.6619, 0.5741], ["Ta", 0.0935, 0.8493, 0.5992], ["O", 0.5827, 0.9689, 0.6322], ["O", 0.9344, 0.2483, 0.4667], ["O", 0.9709, 0.4206, 0.6055], ["O", 0.0934, 0.964, 0.8395], ["O", 0.3679, 0.7513, 0.5675], ["O", 0.0853, 0.0611, 0.744], ["O", 0.1045, 0.2557, 0.5416], ["O", 0.4987, 0.882, 0.3788], ["O", 0.1401, 0.4217, 0.7409], ["O", 0.0441, 0.1755, 0.6562], ["O", 0.6487, 0.9334, 0.8372], ["Mg", 0.5134, 0.4422, 0.7284], ["O", 0.0083, 0.3344, 0.371], ["Ta", 0.0488, 0.4843, 0.7873], ["O", 0.2603, 0.3293, 0.4462], ["Ta", 0.0284, 0.9095, 0.3762], ["Ta", 0.1769, 0.3378, 0.6865], ["Ta", 0.6842, 0.682, 0.6559], ["O", 0.7953, 0.7954, 0.8041], ["O", 0.0158, 0.076, 0.4073], ["O", 0.1592, 0.6685, 0.7638], ["Mg", 0.6065, 0.7851, 0.5259], ["O", 0.2806, 0.9343, 0.58], ["Ta", 0.5187, 0.3139, 0.6094], ["O", 0.3371, 0.1628, 0.792], ["Ta", 0.2848, 0.1105, 0.7219], ["Mg", 0.9912, 0.687, 0.4939], ["O", 0.4275, 0.9971, 0.4961], ["Ta", 0.7572, 0.6883, 0.425], ["Ta", 0.5163, 0.455, 0.8701], ["O", 0.7301, 0.3979, 0.6265], ["O", 0.6414, 0.2619, 0.4382], ["O", 0.7154, 0.7844, 0.4688], ["O", 0.8607, 0.1664, 0.5782], ["Ta", 0.5827, 0.3015, 0.3735], ["O", 0.5988, 0.4249, 0.3152], ["Ta", 0.2513, 0.9799, 0.4904], ["O", 0.4774, 0.4563, 0.8038], ["O", 0.4079, 0.2245, 0.3841], ["O", 0.5903, 0.929, 0.2756], ["O", 0.8226, 0.034, 0.7554], ["Mg", 0.2412, 0.2373, 0.3793], ["O", 0.3578, 0.2968, 0.5869], ["O", 0.0531, 0.5989, 0.35], ["O", 0.6112, 0.1715, 0.3348], ["Ta", 0.4797, 0.9651, 0.5719], ["O", 0.5578, 0.8792, 0.7311], ["O", 0.5604, 0.4791, 0.6483], ["O", 0.9373, 0.0841, 0.845], ["Ta", 0.1359, 0.7951, 0.7258], ["Ta", 0.9095, 0.1561, 0.3998], ["H", 0.061, 0.7329, 0.3296], ["H", 0.5759, 0.8439, 0.2624], ["H", 0.4848, 0.6222, 0.2285], ["H", 0.1885, 0.0608, 0.3025], ["H", 0.3441, 0.8627, 0.8957], ["H", 0.7634, 0.5048, 0.8791], ["H", 0.8648, 0.2051, 0.918], ["H", 0.0925, 0.1434, 0.895]]}, "definitions": "The barrier for holes is the channel's valence edge less the insulator's, and that for electrons is the insulator's conduction edge less the channel's. By our own rule, the glass's valence edge passes over one filled level for every 20 anions, which in oxides usually puts it 0.2 to 0.7 eV under the highest, and with nitrogen can put it further. Its conduction edge passes over up to as many empty levels that are spread over fewer than ten atoms.", "run_times": ["r²SCAN and HSE06 on the channel in our DFT code, 2 runs (3 to 12 atoms): 24 to 45 s each on 16 vCPUs (AMD EPYC, Intel Xeon).", "melt, quench and vibrations of the glass with PET-MAD, 6 runs (104 atoms): 2,149 to 2,491 s each on 4 vCPUs (AMD EPYC).", "r²SCAN relaxation of the glass in our DFT code, 6 runs (104 atoms): 191 to 600 s each on 16 vCPUs (AMD EPYC, Intel Xeon).", "levels of the glass in our DFT code, once with HSE06 and twice with dielectric-dependent PBE0, 6 runs (104 atoms): 211 to 455 s each on 16 vCPUs (AMD EPYC, Intel Xeon).", "melt and quench of the film with PET-MAD, 16 runs (134 atoms): 938 to 2,247 s each on 4 vCPUs (AMD EPYC, Intel Xeon).", "relaxation of the sheet on the film with PET-MAD and D3, 16 runs (170 atoms): 313 to 1,190 s each on 4 vCPUs (AMD EPYC, Intel Xeon).", "r²SCAN+rVV10 relaxation of the stack in our DFT code, 16 runs (170 atoms): 83 to 154 s each on 16 vCPUs (AMD EPYC)."]}